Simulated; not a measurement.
{"formula": "RbNbO(AsO4)Cl", "space_group": "P4/nmm", "property": "lattice thermal conductivity", "of": {"temperature_K": 300}, "method": {"name": "the phonons' Boltzmann equation with three-phonon, four-phonon and isotope scattering, and wave-like tunnelling between branches, on forces from r²SCAN", "program": "The DFT code, phono3py 4.13 and FourPhonon 1.3, with our own scripts for the force constants", "known_error": "In our tests near 300 K, some in PBEsol, crystals that were too anharmonic for this method or had imaginary modes came out at 0.3 to 4 times the measured value."}, "notes": ["The crystal is taken as perfectly ordered, and any mixing of its elements on one kind of site, as in a solid solution, would usually lower the conductivity, and greatly if their masses differ widely.", "An element's sites are numbered in the order in which the structure lists them.", "Wavevectors q are in the reciprocal axes of the conventional cell.", "The remaining notes are on the crystal's structure and ground state.", "In a wide-gap oxide of Ti, V, Nb, Ta, Mo or W, the gap in r²SCAN is typically 0 to 15% below the measured edge of absorption, by our tests."], "caution": "Some of these results are doubtful; see the notes after them.", "values": {"conductivity_W_per_m_K": null}, "structure": {"origin_choice": 2, "cell": {"a": 6.685, "c": 7.773}, "sites": [["Rb", "2a", 0.75, 0.25, 0], ["Nb", "2c", 0.25, 0.25, 0.4003], ["As", "2b", 0.75, 0.25, 0.5], ["O", "2c", 0.25, 0.25, 0.6199], ["O", "8i", 0.25, 0.5523, 0.3658], ["Cl", "2c", 0.25, 0.25, 0.0556]], "relaxed_in": "r²SCAN", "starting_structure": "a calculated one from the Materials Project"}, "ground_state": {"method": "r²SCAN", "program": "dft", "energy_above_hull_meV_per_atom": 10, "magnetic_order": "none"}, "notes_on_the_results": {"notes": ["The conductivity isn't settled, since the calculation gives its phonons a mean width of 8.7% of their frequencies, which is too wide for the method, whose limit is 8%. That width may be the method's error, since the crystal has stiff bonds, with phonons up to 1018 cm⁻¹, and where such bonds swing, as in a molecular ion, this method can overstate four-phonon scattering. Without four-phonon scattering, whose calculated rates are unsure once they are so high, the mean width would be 3.5%. The fitted force constants give no imaginary phonon.", "The solution itself came to 1.19 W/(m K), as a mean over directions. That and the figures below may be far off, and count as no values. In our tests, crystals that were too anharmonic mostly came out at 0.4 to 0.9 times their measured conductivities, but CuI at 4 times. The force constants were fitted to the forces in 66 randomly displaced supercells, with Born charges found by perturbation theory with r²SCAN.", "By direction, the solution came to 1.57 W/(m K) in the plane of a and b, and 0.44 along c.", "The heat capacity is 1.67 MJ/(m³ K). In displacements as large as classical thermal motion's, the cubic forces are 16% of the harmonic ones. The strongest bonds set that figure, which says little of a loosely held atom. Over all the modes, most of which carry little heat, the phonons' widths are on average 8.7% of their frequencies, and would be 3.5% without four-phonon scattering. Four-phonon collisions make 44% of the scattering of those that carry the heat.", "Half of the heat is carried by phonons below 98 cm⁻¹, and nine tenths below 366, in a spectrum that reaches 1018 and whose widest gap runs from 556 to 785. Half is carried by free paths of over 1.7 nm, in modes that hold 7.0% of the heat capacity. Half is carried by phonons that are faster than 2.3 km/s, and half by those that live longer than 0.79 ps. These medians follow whichever modes still carry the heat, so more scattering can raise them. Those figures are of the mean over directions. In the worst one, half of the heat is carried by modes that hold 0.53% of the heat capacity, and the carriers' velocities have a median component that way of 1.9 km/s, and their lifetimes a median of 1.5 ps. In the best, those are 4.0%, 2.0 km/s and 0.76 ps.", "By frequency, in steps of 50 cm⁻¹ from zero, the shares of the heat are 29, 23, 7, 9, 3, 11, 6, 7 and 2%, with 4% above 450. By branch, counted from the lowest at each wavevector, the first 6 carry 9, 13, 9, 3, 2 and 1%, and the other 48 together 63%.", "These are the 8 modes with the largest shares of the heat on this mesh of 343 wavevectors, each with its number of equivalent wavevectors, its frequency, speed and lifetime, and their joint share: branch 2 at q = (1/7, 0, 0), ×4, 18 cm⁻¹, 2.3 km/s, 43 ps, 7.8%; branch 3 at q = (1/7, 0, 1/7), ×8, 41 cm⁻¹, 3.4 km/s, 3.1 ps, 2.0%; branch 3 at q = (1/7, 0, 0), ×4, 41 cm⁻¹, 3.6 km/s, 3.8 ps, 1.6%; branch 2 at q = (1/7, 0, 1/7), ×8, 20 cm⁻¹, 2.9 km/s, 3.1 ps, 1.4%; branch 1 at q = (1/7, 0, 2/7), ×8, 19 cm⁻¹, 1.9 km/s, 9.3 ps, 1.4%; branch 1 at q = (1/7, 0, 1/7), ×8, 18 cm⁻¹, 2.2 km/s, 5.3 ps, 1.4%; branch 5 at q = (1/7, 0, 2/7), ×8, 55 cm⁻¹, 3.5 km/s, 2.2 ps, 1.1%; branch 4 at q = (1/7, 0, 3/7), ×8, 51 cm⁻¹, 3.9 km/s, 1.6 ps, 0.9%. The modes nearest Γ also stand for the longer waves that the mesh misses, so their shares, and those of the lowest frequencies, depend on the mesh. The four-phonon rates are sampled at random, so the lifetime and share of a mode that is scattered mostly that way can be far off.", "It would be 87% higher without four-phonon scattering, 1% higher with one isotope of each element, and 1% higher by relaxation times. Tunnelling between modes gives 32% of it, or 0.38 W/(m K), which is left out of the shares of the heat above. Our own correction for the longest sound waves, which phono3py's mesh samples poorly, gives 5% of the conductivity. In grains of 100 nm, whose walls scatter every phonon, it is 1.13 W/(m K), or 95% as much. That includes 0.38 W/(m K) of tunnelling, which was calculated again with the walls' scattering added to the modes' widths. Of the heat in those grains, tunnelling aside, half is carried below 104 cm⁻¹ and nine tenths below 378, and the lowest three branches carry 26%. With tunnelling, the conductivity within such a grain is 1.48 W/(m K) along a, 1.48 along b and 0.43 along c. Tunnelling isn't calculated again for the mean values without four-phonon scattering and with one isotope of each element, but is held at 0.38 W/(m K).", "By the fitted force constants, the lowest optical mode at Γ is 51 cm⁻¹, moving the atoms mostly perpendicular to c, with 100% of its kinetic energy on O (100% on O2); and the lowest mode of the waves that double the cell, at Z, is 15 cm⁻¹, moving the atoms mostly perpendicular to c, with 33% of its kinetic energy on Nb, 28% on O (20% on O2) and 23% on As. Under 40 cm⁻¹ the fit can be off by tens of cm⁻¹, and can hide a weak instability. A mode can be low because its atoms are heavy, so these shares needn't show which atom is held most loosely.", "At 300 K its phonons are strongly damped. Heat then also shifts their frequencies, which is left out, and can change the value by a third or more. The widths and the four-phonon share may be too high, and the conductivity too low, since the crystal has stiff bonds, with phonons up to 1018 cm⁻¹, and where such bonds swing, as in a molecular ion, this method can overstate four-phonon scattering.", "In its harmonic spectrum, by frozen waves, a mode at Γ or on the zone's boundary is too soft, beside the calculation's noise, to be sure of its frequency or that it's real."]}, "run_times": {"this_property": ["Drawing of randomly displaced supercells: 2 s on 4 vCPUs (Intel Xeon).", "r²SCAN single point, 52 runs: from 8 s (90 atoms, 2 k-points) to 24 s (90 atoms, 2×2×2 k-mesh) on 16 vCPUs, summing to 10 min.", "r²SCAN single point, 18 runs: from 20 s (54 atoms, 4 k-points) to 24 s (72 atoms, 2 k-points) on 4 vCPUs (AMD EPYC), summing to 6.5 min.", "r²SCAN DFPT permittivity and Born charges with their ground state (18 atoms, 36 k-points, further k-points of its own for the field's response): 15 s on 16 vCPUs (AMD EPYC).", "phono3py and FourPhonon, phonon Boltzmann transport with three-phonon scattering and randomly sampled four-phonon processes, after a fit of force constants to given forces (18 atoms, 343 three-phonon q-points): 1.9 min on 16 vCPUs (AMD EPYC).", "Together these used 3.7 vCPU-hours."]}}